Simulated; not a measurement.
{"formula": "NbWMo2", "space_group": "P4/mmm", "property": "relaxed structure and formation energy", "method": {"name": "r²SCAN", "program": "dft", "known_error": "On alloys and other crystals with few anions or none in our tests, it missed measured formation enthalpies by 0.05 eV per atom and volumes by 1.5% on average. Its competing phases and elements may have used any of our builds. Put on one zero, their energies agreed within 0.13 meV per atom in nine of ten, but about one magnetic run in fifty ended in another state."}, "notes": ["A learned potential took the relaxation's first steps, and DFT finished it. No distortion of lower symmetry was looked for, except any that an order of spins or orbitals brings, so the crystal may be unstable against one.", "The values with spin–orbit coupling rest on a further run, with no atom moved. All the others leave it out.", "The hull is built from a list of measured and predicted phases of these elements, in the same method. Most of those were relaxed by a learned potential and then loosely by DFT, which in a few left the potential's cell as it was.", "In our tests the cohesive energies of 22 transition metals missed by 0.4 eV per atom on average, and a compound carries its elements' errors in proportion.", "The states at the Fermi level are averaged over about 0.1 eV.", "The formation energy is relative to bcc Nb, bcc W and bcc Mo."], "caution": "Some of these results are doubtful; see the notes after them.", "structure": {"cell": {"a": 4.509, "c": 3.186}, "sites": [["Nb", "1a", 0, 0, 0], ["W", "1c", 0.5, 0.5, 0], ["Mo", "2e", 0, 0.5, 0.5]], "relaxed_in": "r²SCAN", "before_relaxation": {"source": "a calculated one from the Open Quantum Materials Database", "space_group": "P4/mmm", "cell": {"a": 4.525, "c": 3.199}, "sites": [["Nb", "1a", 0, 0, 0], ["W", "1c", 0.5, 0.5, 0], ["Mo", "2e", 0, 0.5, 0.5]]}}, "values": {"formation_energy_eV_per_atom": -0.097, "energy_above_hull_meV_per_atom": 9, "cohesive_energy_eV_per_atom": 6.51, "band_gap_eV": 0.0, "states_at_fermi_level_per_eV_per_atom": 0.42, "unenhanced_sommerfeld_coefficient_mJ_per_K2_per_mol_of_atoms": 0.98, "density_g_per_cm3": 12.02, "volume_Å3_per_atom": 16.19, "magnetic_order": "none", "formation_energy_with_spin_orbit_eV_per_atom": -0.093, "band_gap_with_spin_orbit_eV": 0.0, "states_at_fermi_level_with_spin_orbit_per_eV_per_atom": 0.41, "dimensions_of_bonding": 3, "is_polar": false, "nearest_neighbours_Å": {"Nb–Mo": 2.76, "W–Mo": 2.76}, "neighbours": {"Nb": "8 Mo at 2.76 Å, 2 Nb at 3.19 Å and 4 W at 3.19 Å", "W": "8 Mo at 2.76 Å, 2 W at 3.19 Å and 4 Nb at 3.19 Å", "Mo": "4 Nb at 2.76 Å, 4 W at 2.76 Å and 6 Mo at 3.19 Å"}, "lowest_mixture_of_other_formulas": [{"formula": "Nb2W3Mo4", "space_group": "P-3m1", "share_of_atoms": 0.75, "formation_energy_eV_per_atom": -0.096, "structure_is_from": "Alexandria"}, {"formula": "NbMo2", "space_group": "I4/mmm", "share_of_atoms": 0.25, "formation_energy_eV_per_atom": -0.114, "structure_is_from": "OQMD"}], "energy_above_that_mixture_meV_per_atom": 3}, "notes_on_the_results": {"notes": ["The crystal lies 9 meV per atom above another structure of this formula, one from OQMD in space group Fm-3m. That structure has a formation energy of −0.107 eV per atom and 16.2 Å³ per atom, and is listed with 4 atoms in its primitive cell. On its own mesh of k-points, that structure's gap is zero in r²SCAN.", "No lower state came from starting with parallel spins."]}, "run_times": {"relaxation_and_ground_state": ["The learned potential PET-MAD, first guess at the structure, which DFT may not use (4 atoms): 14 s on 4 vCPUs (AMD EPYC).", "r²SCAN single point, 4 runs (4 atoms): from 5 s (175 k-points, spin-polarised) to 8 s (504 k-points, spin-polarised, light settings) on 4 vCPUs, summing to 26 s.", "r²SCAN relaxation (4 atoms, 512 k-points, 5 steps): 8 s on 4 vCPUs (AMD EPYC).", "r²SCAN relaxation (4 atoms, 3,328 k-points, 5 steps): 10 s on 16 vCPUs (AMD EPYC).", "r²SCAN single point with band energies (4 atoms, 648 k-points, bands at 312 k-points): 14 s on 4 vCPUs (AMD EPYC).", "r²SCAN single point with density of states (4 atoms, 2,662 k-points): 29 s on 4 vCPUs (AMD EPYC).", "r²SCAN+SOC single point with density of states (4 atoms, 2,662 k-points): 17 s on 16 vCPUs (AMD EPYC).", "Together these used 13 vCPU-minutes."]}}